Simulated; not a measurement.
{"formula": "RhPtZn3Sn2", "space_group": "P6_3/mmc", "property": "orbital make-up of the electronic states", "method": {"name": "r²SCAN, with Löwdin's projections of the states", "program": "our DFT code", "known_error": "In our tests on 61 crystals, our DFT code and VASP agreed within 0.05 eV on a centre and 1 point on a share nine times in ten, but another choice of orbitals often changes a share by 10 to 60% of itself, and typically moves a centre by 0.1 eV, or by 0.3 for an early metal's d and 0.7 for a metal's p."}, "notes": ["Our DFT code projects the states on free atoms' orbitals, made orthogonal by Löwdin's method, and our own script averages over energy, so counts and shares are approximate.", "A shell's centre is the mean energy of the middle 80% of its filled states, over all its element's atoms, and its marks are the means around their 10% and 90% points. Its count includes its share of the bonds, so a formally empty shell has one too.", "In our tests against measurement (in arXiv:1505.05245 and arXiv:2007.11150), r²SCAN put the d states of Zn and Cd 1.6 to 3.2 eV too high.", "Energies are from the Fermi level, and states are counted down to −12 eV, or −17 for Zn 3d, Sn 5s and Sn 5p. A shell may have gaps between its marks, so its centre is a mean and needn't be a level. Weight in a distant band can pull a mark far out, and the centre too.", "Densities of states are of both spins, and are converged to about 5%, except beside narrow peaks and in dips. Those at the Fermi level are averaged over about 0.1 eV, so beside a steep edge they take in its tail.", "The rest of the states lies in shells that aren't named, such as most elements' outer s, or in no orbital, as between the atoms. Most metals' empty p shells aren't projected on, so their neighbours' counts and shares take in part of that weight.", "These states are calculated without spin–orbit coupling, which would split Pt 5d and Sn 5p."], "structure": {"cell": {"a": 4.285, "c": 15.635}, "sites": [["Rh", "2c", "1/3", "2/3", 0.25], ["Pt", "2a", 0, 0, 0], ["Zn", "2d", "1/3", "2/3", 0.75], ["Zn", "4e", 0, 0, 0.1697], ["Sn", "4f", "1/3", "2/3", 0.0762]], "relaxed_in": "r²SCAN", "starting_structure": "a calculated one, made by putting other elements into a structure from the Materials Project or the Crystallography Open Database and relaxing it with the learned potential PET-OMat"}, "values": {"filled_shells": {"Rh 4d": {"electrons_per_atom": 8.8, "centre_eV": -2.55, "lower_mark_eV": -5.0, "upper_mark_eV": -1.1}, "Pt 5d": {"electrons_per_atom": 9.1, "centre_eV": -3.82, "lower_mark_eV": -5.7, "upper_mark_eV": -2.3}, "Zn 3d": {"electrons_per_atom": 10.0, "centre_eV": -7.51, "lower_mark_eV": -8.1, "upper_mark_eV": -6.9}, "Sn 5s": {"electrons_per_atom": 1.5, "centre_eV": -7.64, "lower_mark_eV": -10.0, "upper_mark_eV": -2.4}, "Sn 5p": {"electrons_per_atom": 2.9, "centre_eV": -3.49, "lower_mark_eV": -7.3, "upper_mark_eV": -0.6}}, "states_at_the_fermi_level_per_eV_per_atom": 0.33, "mean_states_per_eV_per_atom_in_ranges_from_the_fermi_level": {"−1.5 to 0 eV": 0.44, "−0.3 to 0 eV": 0.36, "0 to 0.3 eV": 0.31, "0 to 1.5 eV": 0.24}, "shares_at_the_fermi_level_percent": {"Sn 5p": 36, "Rh 4d": 19, "Pt 5d": 8, "Sn 5s": 5, "Zn 3d": 1, "the rest": 30}, "states_at_the_fermi_level_per_eV_per_atom_of_its_element": {"Rh 4d": 0.43, "Pt 5d": 0.19, "Zn 3d": 0.009, "Sn 5s": 0.064, "Sn 5p": 0.43}}, "ground_state": {"method": "r²SCAN", "program": "our DFT code", "energy_above_hull_meV_per_atom": 10, "magnetic_order": "none"}, "notes_on_the_results": {"notes": ["Within 1.5 eV of the Fermi level the density of states, per eV and atom and averaged over about 0.1 eV, is highest (0.53) at −1.10 eV. Within 1.5 eV of the Fermi level it is lowest (0.17) at +1.25 eV."]}, "run_times": {"this_property": ["Our DFT code, r²SCAN single point with density of states (14 atoms, 300 k-points, 1,620-point k-mesh for the density of states): 25 s on 16 vCPUs (AMD EPYC)."]}}